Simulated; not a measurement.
{"formula": "CaAl2O4", "space_group": "Pnma", "property": "surface energy and band edges", "of": {"face": "(1 0 0)", "termination": "Ca, with O at 0.35 Å beneath it as cut"}, "method": {"name": "r²SCAN on a slab, with HSE06 for the band edges that are marked so", "program": "dft", "known_error": "In our tests on ten faces, ionisation energies were on average 0.4 eV off in HSE06 and 0.8 in r²SCAN, and up to 1.1 and 1.7 too low (MgO), and seven faces' affinities 0.3 and 0.4 eV off on average, and up to 0.9 and 1.2; the surface energy is untested."}, "notes": ["Those differ slightly, which adds to the error of any difference between the runs, and can by itself fail a check.", "The band edges are the crystal's own, and leave out the face's states in the gap.", "The cut parts a slightly buckled plane of atoms, and a face that ends in the whole plane can have very different values.", "The cut breaks 20.3 Ca–O (2.32 to 2.45 Å) and 6.8 Al–O (1.99 Å) bonds per nm², for the two new faces together.", "The slab is bare and stoichiometric. A learned potential (PET-OMat) chose its cut and starting positions, from which r²SCAN relaxed it, with its middle held. A reconstruction may have been missed.", "The remaining notes are on the crystal's structure and ground state.", "The measured crystal that matches it was made under high pressure, and may be only metastable at normal pressure.", "A real form can lie above another if it is made at high pressure or temperature. DFT can also misrank two forms, as r²SCAN puts rutile above anatase, and hcp Co above bcc.", "The gap in r²SCAN is typically 20 to 30% too narrow, by our tests."], "caution": "Some of these results are doubtful; see the notes after them.", "structure": {"cell": {"a": 8.907, "b": 2.867, "c": 10.314}, "sites": [["Ca", "4c", 0.2421, 0.25, 0.1559], ["Al", "4c", 0.0617, 0.25, 0.3891], ["Al", "4c", 0.0814, 0.25, 0.8973], ["O", "4c", 0.0774, 0.25, 0.5719], ["O", "4c", 0.2968, 0.25, 0.8466], ["O", "4c", 0.3857, 0.25, 0.5196], ["O", "4c", 0.4738, 0.25, 0.2845]], "relaxed_in": "r²SCAN", "starting_structure": "a measured one from the Crystallography Open Database", "slab": {"atoms": 84, "thickness_A": 26.7, "surface_cell": {"a": 2.87, "b": 10.31, "gamma": 90.0}}}, "values": {"surface_energy_J_per_m2": 1.74, "ionisation_energy_eV": 4.95, "electron_affinity_eV": -0.52, "ionisation_energy_hse06_eV": 5.65, "electron_affinity_hse06_eV": -1.1, "gap_at_face_eV": 3.04, "filled_surface_states_above_valence_top_eV": 0.43, "empty_surface_states_below_conduction_bottom_eV": 1.99, "tensile_surface_stress_averaged_over_directions_N_per_m": 0.3, "outer_atoms_move_out_from_slab_middle_A": {"Ca": -0.17}}, "ground_state": {"method": "r²SCAN", "program": "dft", "energy_above_hull_meV_per_atom": 32, "magnetic_order": "none"}, "notes_on_the_results": {"notes": ["The lowest of the face's empty states lies only 1.47 eV under the vacuum level, and so may reach well outside the face.", "The remaining notes are on the crystal's structure and ground state.", "The crystal lies 32 meV per atom above another structure of this formula, one from the Materials Project in space group P2_1/m."]}, "run_times": {"this_property": ["The learned potential PET-OMat, first guess at the structure, which DFT may not use (28 atoms): 11 s on 4 vCPUs (AMD EPYC).", "The learned potential PET-OMat, screening and relaxations of candidate slabs, 4 runs (at most 128 atoms): from 54 s (1 face) to 12 min (13 faces) on 16 vCPUs, summing to 18 min.", "r²SCAN relaxation in a fixed cell, 6 runs (12 k-points, cell with vacuum): from 15 s (28 atoms, 5 steps) to 64 s (84 atoms, 5 steps) on 16 vCPUs (AMD EPYC), summing to 3.9 min.", "r²SCAN single point, 5 runs (cell with vacuum): from 20 s (56 atoms, 14 k-points) to 47 s (84 atoms, 14 k-points) on 16 vCPUs (AMD EPYC), summing to 2.5 min.", "r²SCAN single point, 7 runs: from 10 s (28 atoms, 63 k-points) to 57 s (56 atoms, 10 k-points, cell with vacuum) on 4 vCPUs (AMD EPYC), summing to 2.7 min.", "r²SCAN single point with band energies, 3 runs (cell with vacuum): from 60 s to 95 s (both of those: 84 atoms, 14 k-points, bands at 27 k-points) on 16 vCPUs (AMD EPYC), summing to 3.8 min.", "r²SCAN single point with band energies (28 atoms, 24 k-points, bands at 1 k-point): 10 s on 4 vCPUs (AMD EPYC).", "HSE06 single point (28 atoms, 24 k-points): 15 s on 16 vCPUs (AMD EPYC).", "HSE06 single point, 3 runs (cell with vacuum): from 95 s (28 atoms, 10 k-points) to 9.6 min (56 atoms, 10 k-points) on 16 vCPUs (AMD EPYC), summing to 16 min.", "Together these used 12 vCPU-hours.", "These runs were for 3 cuts of its faces together."]}}